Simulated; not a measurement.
{"formula": "Nb2PtGa3", "space_group": "P6_3/mmc", "property": "surface energy and work function", "of": {"face": "(0 0 0 1)", "termination": "half a plane of Ga, with Nb at 1.41 Å beneath it as cut"}, "method": {"name": "r²SCAN on a slab", "program": "dft", "known_error": "In our r²SCAN tests, work functions were 0.2 eV too low on average and up to 0.7 (37 faces of 16 crystals), and five elements' mean surface energies within 21% of measurement; compounds' are untested."}, "notes": ["The surface stress is rough: in our test on one face of a metal, it went from 0.8 to 1.9 N/m with the mesh and the thickness.", "The cut leaves half of one plane on each side, and a face that ends in a whole plane can have very different values.", "The cut breaks 38.9 Nb–Ga (2.95 to 2.97 Å), 13.0 Pt–Ga (2.54 Å), 8.6 Ga–Ga (2.69 Å) and 4.3 Nb–Nb (2.82 Å) bonds per nm², for the two new faces together.", "The slab is bare and stoichiometric. A learned potential (PET-OMat) chose its cut and starting positions, from which r²SCAN relaxed it. A reconstruction may have been missed, and no other thickness was tried.", "The values leave out spin–orbit coupling."], "structure": {"cell": {"a": 5.171, "c": 8.029}, "sites": [["Nb", "4f", "1/3", "2/3", 0.0742], ["Pt", "2a", 0, 0, 0], ["Ga", "6h", 0.8267, 0.6534, 0.25]], "relaxed_in": "r²SCAN", "starting_structure": "a calculated one from the Alexandria database", "slab": {"atoms": 48, "thickness_A": 16.1, "surface_cell": {"a": 5.17, "b": 8.96, "gamma": 90.0}}}, "values": {"surface_energy_J_per_m2": 2.01, "work_function_eV": 4.46, "tensile_surface_stress_averaged_over_directions_N_per_m": 2.8, "outer_atoms_move_out_from_slab_middle_A": {"Ga": {"least": -0.27, "greatest": -0.14}}}, "ground_state": {"method": "r²SCAN", "program": "dft", "energy_above_hull_meV_per_atom": 0, "magnetic_order": "none"}, "notes_on_the_results": {"notes": ["Another cut of this face gives 2.13 J/m², as the mean of its two sides."]}, "run_times": {"this_property": ["The learned potential PET-OMat, first guess at the structure, which DFT may not use (12 atoms): 12 s on 4 vCPUs (AMD EPYC).", "The learned potential PET-OMat, screening and relaxations of candidate slabs, 3 runs (at most 112 atoms): from 51 s (1 face) to 5.3 min (12 faces) on 16 vCPUs (AMD EPYC), summing to 7.8 min.", "r²SCAN relaxation in a fixed cell, 5 runs (cell with vacuum): from 35 s (24 atoms, 49 k-points, 6 steps) to 3.8 min (36 atoms, 28 k-points, 7 steps) on 16 vCPUs (Intel Xeon), summing to 11 min.", "r²SCAN single point, 9 runs: from 27 s (12 atoms, 1,122 k-points) to 8.8 min (72 atoms, 36 k-points, cell with vacuum) on 16 vCPUs, summing to 17 min.", "r²SCAN single point (12 atoms, 1,089 k-points): 42 s on 4 vCPUs (Intel Xeon).", "Together these used 9.6 vCPU-hours.", "These runs were for 5 cuts of its faces together."]}}